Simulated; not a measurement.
{"subject": "Segregation of Ni in place of W to the (114)[1-10] symmetric tilt boundary of WSi2 (C11b)", "series": ["Guests in place of W at the (114)[1-10] symmetric tilt boundary of WSi2 (C11b), in which the guest changes", "Ni in place of W at the grain boundaries of WSi2 (C11b), in which the boundary changes"], "method": "Plane-wave PAW r²SCAN, at a cutoff of 480 eV, with no spin–orbit coupling, zero-point energy or entropy. The periodic cell has 144 sites and one guest for every 0.82 nm² of the boundary, 9.1 Å from its images. Its size is fixed, and its second boundary, whose atoms are held, is 12.0 Å away. The learned potential PET-MAD proposed forms at the boundary from 37 starts. r²SCAN relaxed 5 of those forms, mostly the likeliest to be lowest. The perfect crystal, in a cell of 81 sites, was searched likewise. Throughout, the perfect crystal included, the guest replaces one W atom. It may prefer another sort of site, which isn't compared here. A guest beside a vacancy wasn't tried, and a large one may lie lower there. Relaxations ran to 0.015 eV/Å, looser than the program's default, on 4 k-points with a Gaussian smearing of 0.25 eV. Each energy is a single point on 29 k-points, at a smearing of 0.15 eV, with a search for lower electronic states, extrapolated to no smearing. In those the program solves a few k-points and interpolates to the rest, which isn't its default, and the search's trials take a coarser mesh. The other cells' meshes are about as dense. The other methods are such single points on r²SCAN's lowest structures, scaled to their own volume of WSi2: PBEsol (360 eV, lengths × 0.9988) and RPBE (360 eV, lengths × 1.011). Neighbours are an element's atoms up to 1.25 times as far as its nearest. A segregation energy is a form's energy less that of the guest's lowest form in the perfect crystal, so a negative one means that the boundary binds it. The perfect crystal's lowest form was also relaxed in r²SCAN in a cell of 432 sites. That changes its lowest energy by +0.01 eV in r²SCAN, +0.02 eV in PBEsol and +0.01 eV in RPBE, and the segregation energies count from there. Whether the guest would dissolve or precipitate isn't tested.", "known_errors": "In our tests on 6 cases in conducting compounds, twice the area moved the lowest segregation energy by 0.03 eV on average (3% of the mean size, and at most 0.05 eV), and the change in the work of separation by 0.02 eV on average (2% of the mean size, and at most 0.03 eV). Harder searches on other potentials found a form over 0.05 eV lower, in the bulk or at the boundary, in 1 of 20 random cases, and on the faces in 1 of 20. The wider cells were of NiAl, RuAl and TiN, the searches were in those, ZrN and TaN, and neither had a silicide or an antisite. In MoSi2 and WSi2 a defect's energy can converge slowly with the cell's size. So a weak binding's sign may differ at a lower coverage. ", "lab_check": "Too few measurements could be compared to pass or fail our segregation energies in conducting compounds. Against the only one, a loosely measured free energy in NiAl, r²SCAN bound the guest too strongly, by 438% of the measured size.", "clean_boundary": {"method": "r²SCAN", "crystal": "C11b", "disorientation_deg": 81.48, "energy_J_m2": 2.038, "excess_volume_A": 0.17, "work_of_separation_J_m2": 3.56, "roomiest_hole_radius_A": 2.04, "roomiest_hole_radius_in_the_bulk_A": 1.74, "repeat_in_coincidence_cells": 1, "found_by": "A search of 1,028 trials on interatomic potentials, ranked by the learned PET-MAD, varied the grains' slide, the boundary's number of atoms and its repeat, at the crystal's composition. r²SCAN relaxed the lowest candidates, and this is the lowest of those that ended soundly, or the simplest that ties with it. Another form lies within 3% of its energy."}, "in_the_perfect_crystal": [{"form": "in place of W", "r²SCAN": {"site_without_the_guest": {"neighbours": "10 Si at a mean 2.61 Å and 4 W at a mean 3.21 Å", "Voronoi_volume_A3": 13.4}, "guest_to_neighbours_A": {"Si": [2.58, 2.58, 2.58, 2.58, 2.58, 2.58, 2.58, 2.58, 2.62, 2.62], "W": [3.24, 3.24, 3.24, 3.24]}, "guest_Voronoi_volume_A3": 13.0, "largest_move_of_the_host_A": 0.04, "guest_Bader_charge_e": -0.12}}], "at_the_boundary": [{"form": "in place of W, 1.1 Å from the plane", "such_places_per_nm2": 3.68, "r²SCAN": {"site_without_the_guest": {"neighbours": "8 Si at a mean 2.55 Å and 5 W at a mean 3.31 Å", "Voronoi_volume_A3": 14.1}, "guest_off_that_site_A": 0.39, "guest_to_neighbours_A": {"Si": [2.31, 2.39, 2.4, 2.4, 2.42, 2.48, 2.51], "W": [2.99, 3.06, 3.35, 3.63]}, "guest_Voronoi_volume_A3": 13.1, "largest_move_of_the_host_A": 0.23, "guest_Bader_charge_e": -0.43, "segregation_energy_eV": -1.96}}, {"form": "in place of W, 2.1 Å from the plane (the roomiest site)", "such_places_per_nm2": 3.68, "r²SCAN": {"site_without_the_guest": {"neighbours": "9 Si at a mean 2.61 Å and 5 W at a mean 3.23 Å", "Voronoi_volume_A3": 14.2}, "guest_off_that_site_A": 0.37, "guest_to_neighbours_A": {"Si": [2.31, 2.42, 2.42, 2.5, 2.5, 2.54, 2.55], "W": [2.97, 3.06, 3.27, 3.61]}, "guest_Voronoi_volume_A3": 13.2, "largest_move_of_the_host_A": 0.21, "guest_Bader_charge_e": -0.34, "segregation_energy_eV": -1.43}}, {"form": "in place of W, 0.2 Å from the plane", "such_places_per_nm2": 3.68, "r²SCAN": {"site_without_the_guest": {"neighbours": "10 Si at a mean 2.64 Å and 4 W at a mean 3.33 Å", "Voronoi_volume_A3": 14.2}, "guest_off_that_site_A": 0.62, "guest_to_neighbours_A": {"Si": [2.34, 2.36, 2.37, 2.38, 2.55, 2.58, 2.6], "W": [3.0, 3.09, 3.32]}, "guest_Voronoi_volume_A3": 13.5, "largest_move_of_the_host_A": 0.2, "guest_Bader_charge_e": -0.34, "segregation_energy_eV": -1.2}}, {"form": "in place of W, 2.5 Å from the plane", "such_places_per_nm2": 3.68, "r²SCAN": {"site_without_the_guest": {"neighbours": "10 Si at a mean 2.64 Å and 4 W at a mean 3.21 Å", "Voronoi_volume_A3": 13.9}, "guest_off_that_site_A": 0.38, "guest_to_neighbours_A": {"Si": [2.29, 2.4, 2.45, 2.47, 2.52, 2.55, 2.67, 2.72], "W": [2.97, 3.06, 3.27, 3.6]}, "guest_Voronoi_volume_A3": 13.4, "largest_move_of_the_host_A": 0.33, "guest_Bader_charge_e": -0.3, "segregation_energy_eV": -0.53}}, {"form": "in place of W, 3.6 Å from the plane (the tightest site)", "such_places_per_nm2": 3.68, "r²SCAN": {"site_without_the_guest": {"neighbours": "10 Si at a mean 2.62 Å and 4 W at a mean 3.21 Å", "Voronoi_volume_A3": 13.5}, "guest_off_that_site_A": 0.32, "guest_to_neighbours_A": {"Si": [2.36, 2.43, 2.51, 2.56, 2.59, 2.6, 2.61, 2.62, 2.78], "W": [2.98, 3.05, 3.41, 3.54]}, "guest_Voronoi_volume_A3": 13.1, "largest_move_of_the_host_A": 0.11, "guest_Bader_charge_e": -0.2, "segregation_energy_eV": -0.08}}], "lowest_form": {"segregation_energy_eV": {"r²SCAN": -1.96, "PBEsol": -1.7, "RPBE": -1.59}, "agreement": "The methods agree on the sign. In r²SCAN, PBEsol and RPBE the boundary binds the guest. They span 0.37 eV, or 19% of the largest."}, "cohesion": {"method": "The cell is parted at the weakest cut that was found for the clean boundary (others may be as weak) by 13 Å of vacuum, with a dipole correction, and relaxed. The change in the work of separation is the guest's energy on the faces less that in its lowest form at the boundary (Rice and Wang's measure), so a positive one strengthens it and a negative one embrittles it. This is ideal brittle parting, with no plasticity, and it matters only as far as the guest gathers there. r²SCAN relaxed 1 of the potential's forms on the faces.", "lab_check": "Too few measurements could be compared to pass or fail our changes to cohesion in conducting compounds. r²SCAN had the right sign for 0 of 2 guests that mechanical tests find to strengthen NiAl's boundaries, or for 2 of 2 with the guest left where the cut finds it. No other compound was checked.", "with_the_guest_in_its_lowest_form_on_or_just_under_either_face": {"form": "in place of W, 1.3 Å beneath the outermost plane of a face that ends in Si, though open to the vacuum", "r²SCAN": {"site_without_the_guest": {"neighbours": "7 Si at a mean 2.56 Å and 2 W at a mean 3.10 Å"}, "guest_to_neighbours_A": {"Si": [2.3, 2.39, 2.43, 2.43, 2.47, 2.58, 2.58], "W": [3.04, 3.04]}, "largest_move_of_the_host_A": 0.22, "guest_Bader_charge_e": -0.34, "change_in_work_function_eV": 0.11, "segregation_energy_eV": -2.55}, "change_in_work_of_separation_eV_per_guest": {"r²SCAN": -0.6, "PBEsol": -0.72, "RPBE": -0.61}, "at_this_coverage": {"r²SCAN": {"J_m2": -0.12, "percent_of_the_clean_work": -3.3}}, "agreement": "The methods agree on the sign. In r²SCAN, PBEsol and RPBE it lowers the work of separation of the boundary. They span 0.12 eV, or 17% of the largest."}, "with_the_guest_left_where_that_cut_finds_it": "the same form"}, "structure": {"about": "The lowest form at the boundary, relaxed in r²SCAN, in Å, from the guest outwards. The boundary is normal to z.", "cell": [[6.813, -5.988, 0.0], [6.813, 5.988, 0.0], [0.0, 0.0, 24.01]], "atoms": "Ni 0.00 0.00 0.00; Si -0.03 -0.84 -2.15; Si -1.03 -1.44 1.61; Si 2.20 0.84 -0.46; Si -0.02 1.75 -1.65; Si -0.34 2.27 0.76; Si -2.28 0.86 -0.47; Si -0.04 -2.50 -0.21; W 2.21 -1.67 -1.12; W -2.32 -1.66 -1.10; Si 1.53 -0.53 2.60; W 1.91 1.93 1.96; W -0.65 0.22 3.57; Si 2.25 0.05 -3.05; Si -2.30 0.05 -3.05; Si -3.00 -0.51 2.48; W -2.78 2.01 2.04; Si 3.31 -1.59 1.67; Si 1.93 -3.47 0.75; W -0.02 0.89 -4.05; Si 2.26 3.48 -0.17; Si -2.28 3.52 -0.13; Si -0.60 2.75 3.11; W -0.03 -3.40 -2.56; W 2.24 2.59 -2.54; W -2.29 2.60 -2.54; Si -2.55 -3.41 0.78; W -0.06 4.28 -1.07; W -0.42 -3.96 1.99; W -4.50 0.07 0.38; W 4.52 0.11 0.40; Si -0.58 -2.32 4.03; Si 1.03 4.33 1.62; Si 1.69 -3.20 3.13; Si -0.02 -1.70 -4.56; Si 2.25 -2.53 -3.53; Si -2.29 -2.53 -3.53; Si 1.63 1.10 4.51; Si -0.02 3.47 -3.52; Si 4.50 -0.80 -2.04; Si -4.58 -0.79 -2.05; Si 4.51 1.74 -1.60; Si -4.56 1.73 -1.60; Si -0.02 -5.16 -0.45; W 3.88 0.25 3.57; Si -2.82 -3.22 3.13; Si -2.92 1.08 4.50; W 1.65 -1.49 5.03; Si 1.68 3.66 4.01; Si 2.26 1.73 -5.02; Si -2.29 1.73 -5.02; Si -0.64 1.93 5.53; W -2.90 -1.48 4.97; W 2.26 -0.84 -5.53; W -2.28 -0.84 -5.53; Si -0.63 -0.63 5.98; Si 3.95 -2.32 4.04; W 4.52 0.89 -4.04; W -4.56 0.88 -4.05; W -5.23 0.23 3.52; Si -0.01 0.03 -6.49; Si 6.04 -0.50 2.49; Si -0.02 2.59 -6.04; Si -0.02 -4.27 -5.02; Si 4.52 -1.68 -4.54; Si -4.56 -1.68 -4.54; Si -0.03 -5.95 -3.03; Si -0.63 -4.91 4.50; W -0.62 4.50 4.99; Si 3.91 1.92 5.53; Si 1.63 -4.07 5.52; Si 3.91 -0.63 5.99; Si 1.63 0.22 7.00; W 1.63 2.79 6.49; W -0.64 -3.20 6.49; Si 2.26 -3.40 -6.03; Si -2.29 -3.40 -6.03; W -0.02 -2.55 -7.01; W -0.01 5.15 -5.51; Si -2.92 0.22 6.99; W -2.91 2.78 6.49; Si -2.27 0.87 -7.51; Si 2.28 0.87 -7.51; Si 4.54 0.03 -6.48; Si -4.55 0.03 -6.48; Si -5.17 -0.64 5.96; Si 1.63 -2.35 7.48; W -0.65 1.06 7.96; W 2.26 3.44 -7.01; W -2.29 3.44 -7.01; Si -0.65 3.64 7.47; Si -2.91 -2.35 7.47; Si 2.23 -1.71 -7.99; Si -2.32 -1.71 -7.99; W 0.05 1.72 -8.47; Si -0.65 -1.51 8.49; Si -0.06 -0.80 -8.87; W 3.90 1.06 7.96; Si -0.05 4.28 -7.99; Si 0.01 -5.12 -7.51; Si 1.62 1.90 8.97; Si 6.17 0.22 6.99; Si 3.89 -1.51 8.49; W -5.19 1.06 7.95; W 1.61 -0.65 9.46; Si -2.92 1.90 8.97; Si 1.62 4.48 8.48; W -4.49 1.72 -8.46; W 4.59 1.72 -8.46; Si -0.65 -4.09 8.97; W -2.93 -0.65 9.45; Si 4.48 -0.80 -8.87; Si -4.60 -0.80 -8.87; Si -2.14 2.47 -9.49; Si 2.40 2.47 -9.49; Si 0.13 -3.52 -9.49; W 2.08 -0.03 -9.99; W -2.46 -0.03 -9.99; Si -0.65 2.74 9.94; Si -0.68 0.21 10.40; Si 1.62 -3.25 9.94; Si -1.75 -2.45 -10.37; Si -2.92 -3.25 9.94; W -0.66 5.34 9.45; Si 0.52 3.54 -10.37; Si 2.79 -2.45 -10.37; Si 3.86 0.21 10.40; W -0.63 -2.37 10.92; Si -0.32 -0.55 -11.23; W 1.64 3.62 10.92; Si -5.22 0.21 10.40; Si 1.57 1.09 11.55; W -0.75 1.87 -11.64; W 3.91 -2.37 10.92; Si -2.97 1.09 11.55; W 6.62 -0.03 -9.99; Si 4.22 -0.55 -11.23; Si 1.62 -1.56 11.84; Si -4.87 -0.55 -11.23; Si -2.93 -1.56 11.84; W 3.79 1.87 -11.64; W 1.52 -4.12 -11.64; Si -0.70 -4.90 11.55; Si -0.66 4.43 11.84"}, "run_times": ["relaxations with the learned potential PET-MAD, which propose the guest's sites, 3 runs (81 to 144 atoms): 71 to 233 s each on 16 vCPUs (AMD EPYC).", "r²SCAN relaxation, 12 runs (81 to 144 atoms): 77 to 1,055 s each on 8 vCPUs (AMD EPYC, AMD EPYC 9755, Intel Xeon).", "r²SCAN single point, with a search for lower electronic states, in the DFT code, 2 runs (81 atoms): 254 to 318 s each on 8 vCPUs (AMD EPYC, Intel Xeon).", "r²SCAN single point, with a search for lower electronic states, in the DFT code, 7 runs (81 to 144 atoms): 159 to 897 s each on 16 vCPUs (AMD EPYC, AMD EPYC 9755, Intel Xeon, Intel Xeon 6975P-C).", "PBEsol stresses of the perfect crystal, for its lattice, in the DFT code (3 atoms): 22 s on 16 vCPUs (AMD EPYC).", "PBEsol single point, with a search for lower electronic states, in the DFT code, 3 runs (81 atoms): 102 to 128 s each on 8 vCPUs (AMD EPYC).", "RPBE stresses of the perfect crystal, for its lattice, in the DFT code (3 atoms): 25 s on 16 vCPUs (AMD EPYC).", "RPBE single point, with a search for lower electronic states, in the DFT code, 3 runs (81 atoms): 109 to 335 s each on 8 vCPUs (AMD EPYC, Intel Xeon, Intel Xeon Platinum 8259CL).", "PBEsol single point, with a search for lower electronic states, in the DFT code, 7 runs (81 to 432 atoms): 16 to 47 s each on one H100.", "RPBE single point, with a search for lower electronic states, in the DFT code, 7 runs (81 to 432 atoms): 17 to 54 s each on one H100.", "r²SCAN relaxation, in which at least one calculation stopped for want of memory: 286 s on 8 vCPUs (AMD EPYC 9755).", "r²SCAN relaxation, 2 runs (144 to 432 atoms): 18 to 42 s each on one H100.", "r²SCAN single point, with a search for lower electronic states, in the DFT code, 5 runs (81 to 432 atoms): 19 to 91 s each on one H100."]}